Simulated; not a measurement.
{"conductor": "RuAl (CsCl type)", "boundary": "Σ3 (111)[1-10] symmetric tilt boundary", "disorientation_deg": 60.0, "guest": "Al in place of Ru", "series": ["The resistance that guests add to the Σ3 (111)[1-10] symmetric tilt boundary of RuAl (CsCl type)", "The resistance that Al adds to conductors' grain boundaries"], "method": "Landauer transmission at zero bias between two semi-infinite perfect crystals, from plane-wave PAW DFT in our DFT code, in r²SCAN, PBEsol and LAK (the meta-GGA of Lebeda, Aschebrock and Kümmel), all on one structure. The junction's potential comes from a slab of 55 atoms, with about 15 Å or more of each crystal, k-points that span 38 Å or more, a Gaussian smearing of 0.1 eV and no search for lower electronic states. Each crystal's potential comes from a bulk run of its own. The plane waves fade out smoothly around 450 eV in r²SCAN, 360 eV in PBEsol and 570 eV in LAK. The conductance per area, G, is averaged over the electrons' energies at 300 K, with the atoms at rest, and is summed over 1,608 inequivalent k-points in r²SCAN, which the program refined. With G₁ and G₂ the perfect crystals' ballistic conductances, the specific resistance is 1/G − (1/G₁ + 1/G₂)/2, a formula that takes the arriving electrons' directions to be randomised. 1 fΩ m² is 10⁻¹⁵ Ω m². Those sizes and methods are of the cell with 6.49 guests per nm². The clean boundary has the same cutoffs, in its own repeat.", "structure_found_by": "The clean boundary is flat, ordered and at 0 K. 1,140 trials on interatomic potentials, ranked by the learned potential PET-MAD, proposed its forms, at the crystal's own composition. r²SCAN relaxed the best in a periodic bicrystal, whose boundaries are about 12 Å apart, and this is the lowest that ended soundly, or the simplest that ties with it. It was then set between two perfect crystals at r²SCAN's lattice, which were held at the offset of that bicrystal's grains, and r²SCAN relaxed the 19 Å between them again, in a slab with about 7 Å or more of each. At 1.62 guests per nm², a learned potential proposed the guest's sites, r²SCAN relaxed 2 of them, and the lowest sound one was taken. Each denser cell starts from that site in a smaller repeat, with no new search, so it needn't be the lowest form at its coverage, and whether it would form wasn't calculated. Every cell was relaxed as a bicrystal with guests at one of its two boundaries, whose grains could part and slide, and then between perfect crystals as the clean one was. The guests are an ordered array, and not a random one. The dilute guest had no moment over 0.1 μB, so no cell has spin.", "tests": "On 15 ordered grain boundaries in 11 conductors, 25 Å of each crystal in the slab changed the resistance by at most 0.5%. Relaxing a region about 10 Å thicker around each of those boundaries changed its resistance by at most 2%. As a second code, SIESTA with TBtrans repeated 200 of our smaller ordered boundaries in PBEsol, on the same structures and by the same formula. Of those, 95 had a guest, and 183 were drawn at random. It gave no result on 2 more. Our DFT code's whole resistance differed from SIESTA's by a median 1.3%, and by at most 20%. In seven null tests, in which the guest was the host's own atom in a shaken supercell, the resistance came within 1.5% of the clean boundary's, and our margin for a real change is twice that. Without the refined run, what the guests add in the main method moved by a median 0.2% of the clean boundary's resistance, and by at most 3%, in 51 cells of 19 cases. A null test at copper's coherent twin was then 3.6% off, so without that run the margin is 7% at a boundary that reflects under a tenth.", "lab_check": "We found no usable measurement of what a known amount of an impurity adds to a boundary's resistance. On elemental metals' clean boundaries this method missed its lab check, as in earlier studies, since real polycrystals resisted up to several times as much.", "the_dilute_site": {"about": "In r²SCAN, PBEsol and RPBE, on r²SCAN's structures, scaled to each method's lattice, at a fixed length and at 0 K. A negative energy favours the boundary over the guest's lowest such site in the bulk. That form was also relaxed in a larger cell, of 432 sites, and these energies count from there. In 20 tests, twice the area moved such an energy by about 0.04 eV on average (3 to 6% of the mean size), and by 0.2 eV at most. The lab check above isn't of these energies.", "sort": "in place of Ru", "distance_from_the_boundary's_plane_A": 1.23}, "by_coverage": [{"guests_per_nm2": 1.62, "guests'_spacing_along_their_rows_and_between_those_A": [8.4, 7.3], "doubts": ["Some of these results are doubtful; see the notes after them."], "results": {"r²SCAN": {"specific_resistance_fOhm_m2": 1.97, "conductance_per_fOhm_m2": 0.3721, "perfect_crystal's_ballistic_conductance_per_fOhm_m2": 1.39, "percent_of_channels_reflected": 73.2, "program's_estimate_of_the_k_sum's_error_in_the_conductance_percent": 0.7}, "PBEsol": {"specific_resistance_fOhm_m2": 1.88, "conductance_per_fOhm_m2": 0.3853, "perfect_crystal's_ballistic_conductance_per_fOhm_m2": 1.39, "percent_of_channels_reflected": 72.3, "program's_estimate_of_the_k_sum's_error_in_the_conductance_percent": 0.6}, "LAK": {"specific_resistance_fOhm_m2": 2.09, "conductance_per_fOhm_m2": 0.3554, "perfect_crystal's_ballistic_conductance_per_fOhm_m2": 1.39, "percent_of_channels_reflected": 74.4, "program's_estimate_of_the_k_sum's_error_in_the_conductance_percent": 0.9}}, "clean_boundary's_specific_resistance_fOhm_m2": {"r²SCAN": 1.5, "PBEsol": 1.5, "LAK": 1.53}, "added_resistance_fOhm_m2": {"r²SCAN": 0.46, "PBEsol": 0.38, "LAK": 0.56}, "added_as_percent_of_the_clean": {"r²SCAN": 31, "PBEsol": 25, "LAK": 37}, "agreement": "All 3 methods with a value have it raise the resistance, by 25% to 37%.", "in_r²SCAN": {"guest's_neighbours_within_1.25_times_its_shortest_bonds_A": {"Ru": [2.4, 2.7, 2.7, 2.7], "Al": [2.58, 2.66, 2.66, 2.66, 2.71, 2.71, 2.71]}, "widening_over_the_clean_boundary_A": 0.03, "grains'_slide_from_the_start_A": 0.0, "largest_change_in_a_distance_under_3.5_A_from_the_start_A": 0.02, "guest's_Bader_charge_e": 1.72}, "notes_on_the_results": {"doubts": ["In r²SCAN and PBEsol and LAK this cell or the clean one lacks the second, refined self-consistent run, so their difference is less sure."]}}, {"guests_per_nm2": 3.24, "guests'_spacing_along_their_rows_and_between_those_A": [4.2, 7.3], "doubts": ["Some of these results are doubtful; see the notes after them."], "results": {"r²SCAN": {"specific_resistance_fOhm_m2": 2.28, "conductance_per_fOhm_m2": 0.3331, "perfect_crystal's_ballistic_conductance_per_fOhm_m2": 1.39, "percent_of_channels_reflected": 76.0, "program's_estimate_of_the_k_sum's_error_in_the_conductance_percent": 0.8}, "PBEsol": {"specific_resistance_fOhm_m2": 2.15, "conductance_per_fOhm_m2": 0.3479, "perfect_crystal's_ballistic_conductance_per_fOhm_m2": 1.39, "percent_of_channels_reflected": 74.9, "program's_estimate_of_the_k_sum's_error_in_the_conductance_percent": 0.8}, "LAK": {"specific_resistance_fOhm_m2": 2.43, "conductance_per_fOhm_m2": 0.317, "perfect_crystal's_ballistic_conductance_per_fOhm_m2": 1.39, "percent_of_channels_reflected": 77.2, "program's_estimate_of_the_k_sum's_error_in_the_conductance_percent": 0.8}}, "clean_boundary's_specific_resistance_fOhm_m2": {"r²SCAN": 1.5, "PBEsol": 1.5, "LAK": 1.53}, "added_resistance_fOhm_m2": {"r²SCAN": 0.78, "PBEsol": 0.66, "LAK": 0.91}, "added_as_percent_of_the_clean": {"r²SCAN": 52, "PBEsol": 44, "LAK": 59}, "agreement": "All 3 methods with a value have it raise the resistance, by 44% to 59%.", "in_r²SCAN": {"guest's_neighbours_within_1.25_times_its_shortest_bonds_A": {"Ru": [2.4, 2.73, 2.73, 2.8], "Al": [2.62, 2.65, 2.65, 2.65, 2.73, 2.73, 2.74]}, "widening_over_the_clean_boundary_A": 0.08, "grains'_slide_from_the_start_A": 0.08, "largest_change_in_a_distance_under_3.5_A_from_the_start_A": 0.12, "guest's_Bader_charge_e": 1.65}, "notes_on_the_results": {"doubts": ["In r²SCAN and PBEsol and LAK this cell or the clean one lacks the second, refined self-consistent run, so their difference is less sure."]}}, {"guests_per_nm2": 6.49, "guests'_spacing_along_their_rows_and_between_those_A": [4.2, 3.7], "doubts": ["Some of these results are doubtful; see the notes after them."], "results": {"r²SCAN": {"specific_resistance_fOhm_m2": 2.76, "conductance_per_fOhm_m2": 0.2872, "perfect_crystal's_ballistic_conductance_per_fOhm_m2": 1.39, "percent_of_channels_reflected": 79.3, "program's_estimate_of_the_k_sum's_error_in_the_conductance_percent": 0.8}, "PBEsol": {"specific_resistance_fOhm_m2": 2.52, "conductance_per_fOhm_m2": 0.3086, "perfect_crystal's_ballistic_conductance_per_fOhm_m2": 1.39, "percent_of_channels_reflected": 77.7, "program's_estimate_of_the_k_sum's_error_in_the_conductance_percent": 0.8}, "LAK": {"specific_resistance_fOhm_m2": 3.02, "conductance_per_fOhm_m2": 0.2675, "perfect_crystal's_ballistic_conductance_per_fOhm_m2": 1.38, "percent_of_channels_reflected": 80.7, "program's_estimate_of_the_k_sum's_error_in_the_conductance_percent": 0.9}}, "clean_boundary's_specific_resistance_fOhm_m2": {"r²SCAN": 1.5, "PBEsol": 1.5, "LAK": 1.53}, "added_resistance_fOhm_m2": {"r²SCAN": 1.26, "PBEsol": 1.02, "LAK": 1.49}, "added_as_percent_of_the_clean": {"r²SCAN": 84, "PBEsol": 68, "LAK": 97}, "agreement": "All 3 methods with a value have it raise the resistance, by 68% to 97%.", "in_r²SCAN": {"guest's_neighbours_within_1.25_times_its_shortest_bonds_A": {"Ru": [2.42, 2.81, 2.81, 2.81], "Al": [2.66, 2.66, 2.66, 2.72, 2.78, 2.78, 2.78]}, "widening_over_the_clean_boundary_A": 0.23, "grains'_slide_from_the_start_A": 0.01, "largest_change_in_a_distance_under_3.5_A_from_the_start_A": 0.19, "guest's_Bader_charge_e": 1.65}, "notes_on_the_results": {"doubts": ["In r²SCAN and PBEsol and LAK this cell or the clean one lacks the second, refined self-consistent run, so their difference is less sure."]}}], "the_boundary": {"about": "In r²SCAN, for the clean boundary in the periodic bicrystal. A bond joins unlike atoms within 3.23 Å. An atom is disturbed if its neighbours lie, as a root mean square, over a tenth of the shortest bond from their places in either grain.", "lattice_constants_A": [2.983, 2.983, 2.983], "energy_J_m2": 1.557, "excess_volume_A3_per_A2": 0.43, "repeat's_area_A2": 15.4, "the_boundary's_plane_is": "a mirror", "disturbed_atoms_per_nm2": 32.4, "net_bonds_missing_per_nm2": 13.0, "shortest_distances_A": {"bicrystal": {"Al–Al": 2.92, "Al–Ru": 2.49, "Ru–Ru": 2.32}, "bulk": {"Al–Al": 2.98, "Al–Ru": 2.58, "Ru–Ru": 2.98}}}, "structure_at_6.49_guests_per_nm2": {"guest's_place_among_the_atoms_between_counted_from_0": 9, "repeat_in_the_plane_A": [[4.2186, 0.0, 0.0], [2.1093, 3.6535, 0.0]], "lower_crystal": {"fills_the_heights_below_A": 3.212, "vectors_A": [[-2.1093, 3.6535, 0.0], [-4.2186, 0.0, 0.0], [-2.1093, 1.2178, 1.7223]], "atoms_A": [["Ru", 2.106, 0.004, 6.226], ["Al", 2.106, 0.004, 8.809]]}, "atoms_between_A": [["Al", 2.106, 0.004, 3.643], ["Ru", 2.106, 2.44, 4.501], ["Al", 4.216, 1.222, 5.372], ["Ru", 2.106, 0.004, 6.225], ["Al", 2.106, 2.44, 7.107], ["Ru", 4.216, 1.222, 7.989], ["Al", 2.107, 0.004, 8.718], ["Ru", 2.107, 2.44, 10.037], ["Al", 4.216, 1.222, 10.382], ["Al", 2.107, 0.004, 11.44], ["Al", 2.107, 2.44, 12.784], ["Ru", 2.107, 0.004, 13.858], ["Al", 4.216, 1.222, 14.615], ["Ru", 2.107, 2.44, 15.385], ["Al", 2.107, 0.004, 16.433], ["Ru", 4.216, 1.222, 17.2], ["Al", 2.107, 2.44, 18.042], ["Ru", 2.107, 0.004, 18.957], ["Al", 4.216, 1.222, 19.78], ["Ru", 2.107, 2.44, 20.655], ["Al", 2.107, 0.004, 21.531]], "upper_crystal": {"fills_the_heights_above_A": 21.949, "vectors_A": [[2.1093, -3.6535, 0.0], [4.2186, 0.0, 0.0], [2.1093, -1.2178, 1.7223]], "atoms_A": [["Ru", 2.107, 0.004, 18.935], ["Al", 2.107, 0.004, 21.518]]}}, "run_times": ["r²SCAN relaxation between two leads, in our DFT code, 2 runs (37 atoms): 12 to 102 s each on 16 vCPUs (AMD EPYC, Intel Xeon).", "r²SCAN relaxation of a bicrystal and its third vector, in our DFT code, 2 runs (112 atoms): 30 to 45 s each on 32 vCPUs (AMD EPYC, Intel Xeon).", "r²SCAN relaxation between two leads, in our DFT code, 2 runs (74 to 148 atoms): 48 to 272 s each on 32 vCPUs (AMD EPYC, AMD EPYC 9755).", "r²SCAN transmission in our DFT code, 2 runs (110 to 220 atoms): 1,520 to 5,731 s each on 32 vCPUs (AMD EPYC, AMD EPYC 9755).", "PBEsol transmission in our DFT code, 2 runs (110 to 220 atoms): 560 to 2,836 s each on 32 vCPUs (AMD EPYC, Intel Xeon).", "LAK transmission in our DFT code, 2 runs (110 to 220 atoms): 3,093 to 3,880 s each on 32 vCPUs (AMD EPYC, Intel Xeon).", "r²SCAN transmission in our DFT code, 2 runs (55 atoms): 186 to 1,215 s each on 16 vCPUs (Intel Xeon, Intel Xeon 6975P-C).", "PBEsol transmission in our DFT code, 2 runs (55 atoms): 139 to 1,174 s each on 16 vCPUs (Intel Xeon 6975P-C).", "LAK transmission in our DFT code, 2 runs (55 atoms): 338 to 1,416 s each on 16 vCPUs (Intel Xeon, Intel Xeon 6975P-C).", "r²SCAN relaxation of a bicrystal and its third vector, in our DFT code, 4 runs (28 to 56 atoms): 13 to 90 s each on 16 vCPUs (AMD EPYC, Intel Xeon)."]}